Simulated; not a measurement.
{"formula": "C15H16AlN3O", "space_group": "P-1", "property": "electric field gradients and quadrupole couplings", "method": {"name": "r²SCAN+rVV10", "program": "dft", "known_error": "In our tests on 74 crystals, 83 quadrupole couplings of various elements lay typically 10% from the measured ones, and within 25% four times in five, though small ones can be far off."}, "notes": ["The gradients are for atoms at rest. Vzz is the tensor's principal value of largest size. A coupling is the size of eQVzz/h, for the isotope's tabulated quadrupole moment Q (Stone, IAEA, INDC(NDS)-0833, 2021). A site's number counts its element's sites in the structure's order.", "Our tests had no ²H, and no ¹⁴N in a molecule. Where water or a CH₃, NH₃ or NH₄ group turns, a measured coupling is an average, and can be far smaller.", "The remaining notes are on the crystal's structure and ground state.", "In a crystal of molecules, the gap in r²SCAN+rVV10 was typically 35 to 45% narrower than by G₀W₀ in our tests."], "caution": "Some of these results are doubtful; see the notes after them.", "structure": {"cell": {"a": 7.181, "b": 9.351, "c": 11.298, "alpha": 109.48, "beta": 97.3, "gamma": 108.31}, "sites": [["N", "2i", 0.1626, 0.2886, 0.3935], ["N", "2i", 0.2131, 0.4311, 0.4948], ["N", "2i", 0.3002, 0.5644, 0.4743], ["H", "2i", -0.0024, 0.226, 0.7923], ["H", "2i", 0.1113, 0.5016, 0.9596], ["H", "2i", 0.178, 0.9917, 0.8275], ["H", "2i", 0.1728, 0.8275, 0.9727], ["H", "2i", 0.1499, 0.1074, 0.1288], ["H", "2i", 0.292, 0.9519, 0.6983], ["H", "2i", 0.3095, 0.7032, 0.6886], ["H", "2i", 0.2937, 0.149, 0.7765], ["H", "2i", 0.3341, 0.9302, 0.3938], ["H", "2i", 0.2864, 0.2604, -0.0027], ["H", "2i", 0.3194, -0.0124, 0.261], ["H", "2i", 0.387, 0.885, 0.9119], ["H", "2i", 0.3937, 0.801, 0.0307], ["H", "2i", 0.4444, 0.1379, 0.4175], ["H", "2i", 0.4403, 0.5617, 0.0891], ["H", "2i", 0.4571, 0.7265, 0.317], ["Al", "2i", 0.0566, 0.0529, 0.3897], ["C", "2i", 0.0667, 0.3301, 0.7688], ["C", "2i", 0.0945, 0.3014, 0.6437], ["C", "2i", 0.1291, 0.4866, 0.863], ["C", "2i", 0.179, 0.4419, 0.6174], ["C", "2i", 0.1998, 0.0184, 0.7418], ["C", "2i", 0.2202, 0.6252, 0.8381], ["C", "2i", 0.2136, 0.2403, 0.1693], ["C", "2i", 0.2231, 0.3332, 0.2979], ["C", "2i", 0.2402, 0.6001, 0.7134], ["C", "2i", 0.298, 0.7938, 0.9437], ["C", "2i", 0.2908, 0.3271, 0.0973], ["C", "2i", 0.3092, 0.507, 0.3498], ["C", "2i", 0.3117, 0.024, 0.3627], ["C", "2i", 0.3788, 0.5008, 0.1501], ["C", "2i", 0.39, 0.5936, 0.276], ["O", "2i", 0.0464, 0.1468, 0.5593]], "relaxed_in": "r²SCAN+rVV10", "starting_structure": "a measured one from the Crystallography Open Database"}, "values": {"sites": {"N1": {"Vzz_1e21_V_per_m2": 8.1, "asymmetry": 0.48, "isotope": "14N", "quadrupole_coupling_size_MHz": 4.0, "highest_NQR_line_MHz": 3.49}, "N2": {"Vzz_1e21_V_per_m2": -5.27, "asymmetry": 0.84, "isotope": "14N", "quadrupole_coupling_size_MHz": 2.61, "highest_NQR_line_MHz": 2.51}, "N3": {"Vzz_1e21_V_per_m2": -8.97, "asymmetry": 0.74, "isotope": "14N", "quadrupole_coupling_size_MHz": 4.43, "highest_NQR_line_MHz": 4.14}, "H1": {"Vzz_1e21_V_per_m2": 2.91, "asymmetry": 0.1, "isotope": "2H", "quadrupole_coupling_size_MHz": 0.201, "highest_NQR_line_MHz": 0.156}, "H2": {"Vzz_1e21_V_per_m2": 2.89, "asymmetry": 0.05, "isotope": "2H", "quadrupole_coupling_size_MHz": 0.2, "highest_NQR_line_MHz": 0.153}, "H3": {"Vzz_1e21_V_per_m2": 2.92, "asymmetry": 0.06, "isotope": "2H", "quadrupole_coupling_size_MHz": 0.202, "highest_NQR_line_MHz": 0.154}, "H4": {"Vzz_1e21_V_per_m2": 2.79, "asymmetry": 0.02, "isotope": "2H", "quadrupole_coupling_size_MHz": 0.193, "highest_NQR_line_MHz": 0.146}, "H5": {"Vzz_1e21_V_per_m2": 2.92, "asymmetry": 0.07, "isotope": "2H", "quadrupole_coupling_size_MHz": 0.202, "highest_NQR_line_MHz": 0.155}, "H6": {"Vzz_1e21_V_per_m2": 2.84, "asymmetry": 0.06, "isotope": "2H", "quadrupole_coupling_size_MHz": 0.196, "highest_NQR_line_MHz": 0.15}, "H7": {"Vzz_1e21_V_per_m2": 2.85, "asymmetry": 0.07, "isotope": "2H", "quadrupole_coupling_size_MHz": 0.197, "highest_NQR_line_MHz": 0.151}, "H8": {"Vzz_1e21_V_per_m2": 2.92, "asymmetry": 0.06, "isotope": "2H", "quadrupole_coupling_size_MHz": 0.202, "highest_NQR_line_MHz": 0.154}, "H9": {"Vzz_1e21_V_per_m2": 2.9, "asymmetry": 0.05, "isotope": "2H", "quadrupole_coupling_size_MHz": 0.2, "highest_NQR_line_MHz": 0.153}, "H10": {"Vzz_1e21_V_per_m2": 2.84, "asymmetry": 0.06, "isotope": "2H", "quadrupole_coupling_size_MHz": 0.196, "highest_NQR_line_MHz": 0.15}, "H11": {"Vzz_1e21_V_per_m2": 2.88, "asymmetry": 0.05, "isotope": "2H", "quadrupole_coupling_size_MHz": 0.199, "highest_NQR_line_MHz": 0.152}, "H12": {"Vzz_1e21_V_per_m2": 2.81, "asymmetry": 0.04, "isotope": "2H", "quadrupole_coupling_size_MHz": 0.195, "highest_NQR_line_MHz": 0.148}, "H13": {"Vzz_1e21_V_per_m2": 2.76, "asymmetry": 0.03, "isotope": "2H", "quadrupole_coupling_size_MHz": 0.191, "highest_NQR_line_MHz": 0.145}, "H14": {"Vzz_1e21_V_per_m2": 2.83, "asymmetry": 0.05, "isotope": "2H", "quadrupole_coupling_size_MHz": 0.196, "highest_NQR_line_MHz": 0.149}, "H15": {"Vzz_1e21_V_per_m2": 2.9, "asymmetry": 0.07, "isotope": "2H", "quadrupole_coupling_size_MHz": 0.201, "highest_NQR_line_MHz": 0.154}, "H16": {"Vzz_1e21_V_per_m2": 2.85, "asymmetry": 0.06, "isotope": "2H", "quadrupole_coupling_size_MHz": 0.197, "highest_NQR_line_MHz": 0.151}, "Al": {"Vzz_1e21_V_per_m2": -6.61, "asymmetry": 0.66, "Vzz_axis": "at 88° to its shortest bond (to O)", "isotope": "27Al", "quadrupole_coupling_size_MHz": 23.4, "highest_NQR_line_MHz": 6.56}, "C1": {"Vzz_1e21_V_per_m2": 2.2, "asymmetry": 0.41}, "C2": {"Vzz_1e21_V_per_m2": -2.96, "asymmetry": 0.23}, "C3": {"Vzz_1e21_V_per_m2": 2.91, "asymmetry": 0.15}, "C4": {"Vzz_1e21_V_per_m2": 2.88, "asymmetry": 0.76}, "C5": {"Vzz_1e21_V_per_m2": -2.12, "asymmetry": 0.1}, "C6": {"Vzz_1e21_V_per_m2": 2.57, "asymmetry": 0.32}, "C7": {"Vzz_1e21_V_per_m2": 2.15, "asymmetry": 0.48}, "C8": {"Vzz_1e21_V_per_m2": -2.42, "asymmetry": 0.41}, "C9": {"Vzz_1e21_V_per_m2": 2.48, "asymmetry": 0.49}, "C10": {"Vzz_1e21_V_per_m2": 0.7, "asymmetry": 0.52}, "C11": {"Vzz_1e21_V_per_m2": 2.95, "asymmetry": 0.09}, "C12": {"Vzz_1e21_V_per_m2": -2.19, "asymmetry": 0.66}, "C13": {"Vzz_1e21_V_per_m2": -1.95, "asymmetry": 0.27}, "C14": {"Vzz_1e21_V_per_m2": 2.74, "asymmetry": 0.19}, "C15": {"Vzz_1e21_V_per_m2": 2.65, "asymmetry": 0.36}, "O": {"Vzz_1e21_V_per_m2": 14.8, "asymmetry": 0.04, "isotope": "17O", "quadrupole_coupling_size_MHz": 9.14, "highest_NQR_line_MHz": 2.74}}}, "ground_state": {"method": "r²SCAN+rVV10", "program": "dft", "energy_above_hull_meV_per_atom": 255, "magnetic_order": "none"}, "notes_on_the_results": {"notes": ["By Löwdin's projections, Al's p orbital along the axis of Vzz holds 0.53 electrons, and the two across it 0.36 each on average. These counts move charge from anions to cations, so they compare only between sites with like neighbours, and to about 0.03 electron. In our tests an imbalance of under 0.2 electron followed the gradient poorly.", "Where the asymmetry is near 1, Vzz's sign and axis say little.", "The remaining notes are on the crystal's structure and ground state.", "Its volume ends 7% smaller than in the measured structure from which it began. The calculation leaves out thermal and zero-point expansion."]}, "run_times": {"this_property": ["r²SCAN+rVV10 single point with electric field gradients (72 atoms, 72 k-points): 22 s on 16 vCPUs (AMD EPYC).", "r²SCAN+rVV10 single point (72 atoms, 72 k-points): 45 s on 16 vCPUs (AMD EPYC).", "Together these used 18 vCPU-minutes."]}}